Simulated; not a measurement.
{"formula": "MnAu4Ga", "space_group": "P-1", "property": "Mössbauer parameters", "of": {"nucleus": "197Au"}, "method": {"name": "r²SCAN", "program": "dft", "known_error": "Those of linear gold(I) were 11 to 38% too small, and those of square-planar gold(III) up to 1.9 mm/s off, most of all where the measured one is near zero. These runs use the DFT code's usual PAW data, as the ground state did."}, "notes": ["The hyperfine field rests on the calculated magnetic order, leaves out its orbital and dipolar parts, which can be as large, and isn't given as a value. It has hardly been tested at this nucleus, and may be several times off.", "Spin–orbit coupling is left out, which can move the gradients at and beside Au. In our tests it moved some heavy elements' by next to nothing, and Bi's in Bi₂Se₃ by over half.", "The gradients are those of the magnetic state, whose order, uneven filling of the orbitals or slight distortion can give a site a gradient or an asymmetry that the structure's symmetry forbids.", "Where the asymmetry is near 1, the signs and Vzz's axis say little.", "The remaining notes are on the crystal's structure and ground state.", "r²SCAN can give a metal moments that are too large, or that the real one lacks, and can choose the wrong order."], "structure": {"cell": {"a": 5.678, "b": 5.634, "c": 7.068, "alpha": 88.62, "beta": 108.09, "gamma": 107.79}, "sites": [["Mn", "2i", 0.0588, 0.323, 0.3051], ["Au", "2i", 0.0386, 0.8251, 0.3477], ["Au", "2i", 0.2627, 0.518, 0.0122], ["Au", "2i", 0.2629, 0.017, 0.0289], ["Au", "2i", 0.4052, 0.6376, 0.6273], ["Ga", "2i", 0.4264, 0.1415, 0.67]], "relaxed_in": "r²SCAN", "starting_structure": "a calculated one from the Alexandria database"}, "values": {"sites": {"Au1": {"isomer_shift_mm_per_s": null, "quadrupole_splitting_mm_per_s": -1.48, "Vzz_1e21_V_per_m2": -13.9, "asymmetry": 0.19, "Vzz_axis": "towards a neighbouring Au", "contact_hyperfine_field_T": null}, "Au2": {"isomer_shift_mm_per_s": null, "quadrupole_splitting_mm_per_s": -1.05, "Vzz_1e21_V_per_m2": -9.57, "asymmetry": 0.43, "Vzz_axis": "at 78° to its shortest bond (to Mn)", "contact_hyperfine_field_T": null}, "Au3": {"isomer_shift_mm_per_s": null, "quadrupole_splitting_mm_per_s": -0.85, "Vzz_1e21_V_per_m2": -7.13, "asymmetry": 0.89, "Vzz_axis": "at 39° to its shortest bond (to Ga)", "contact_hyperfine_field_T": null}, "Au4": {"isomer_shift_mm_per_s": null, "quadrupole_splitting_mm_per_s": -1.25, "Vzz_1e21_V_per_m2": -11.3, "asymmetry": 0.52, "Vzz_axis": "at 66° to its shortest bond (to Ga)", "contact_hyperfine_field_T": null}}}, "ground_state": {"method": "r²SCAN", "program": "dft", "energy_above_hull_meV_per_atom": 53, "magnetic_order": "antiferromagnetic"}, "notes_on_the_results": {"notes": ["The parameters are for atoms at rest. Velocities are for the γ ray of 77.3 keV. The splitting has the sign of eQVzz, for the ground level's tabulated quadrupole moment Q of +547 mb (Stone, IAEA, INDC(NDS)-0833, 2021). A site's number counts its element's sites in the structure's order.", "At Au1 the isomer shift comes out as +2.14 mm/s.", "At Au1 the calculation gives a contact hyperfine field of size 26.8 T.", "At Au2 the isomer shift comes out as +1.43 mm/s.", "At Au2 the calculation gives a contact hyperfine field of size 33.8 T.", "At Au3 the isomer shift comes out as +0.58 mm/s.", "At Au3 the calculation gives a contact hyperfine field of size 54.9 T.", "At Au4 the isomer shift comes out as +2.13 mm/s.", "At Au4 the calculation gives a contact hyperfine field of size 31.9 T.", "By Löwdin's projections in the DFT code, Au1's d orbitals hold 9.68 electrons, and dxy + dx²−y² − (dxz + dyz)/2 − dz² is 0.00, with z along the axis of Vzz; Au2's d orbitals hold 9.71 electrons, and dxy + dx²−y² − (dxz + dyz)/2 − dz² is 0.00, with z along the axis of Vzz; Au4's d orbitals hold 9.68 electrons, and dxy + dx²−y² − (dxz + dyz)/2 − dz² is −0.01, with z along the axis of Vzz. These counts move charge from anions to cations, so they compare only between sites with like neighbours, and to about 0.03 electron. A positive imbalance makes Vzz more positive, but uneven p orbitals, which aren't counted, often outweigh it.", "The isomer shift is against a source in Pt, from the density at the nucleus by a straight line that is fitted to the measured shifts of 12 sites. It misses those by nearly a fifth of their range, so the shift isn't given as a value."]}, "run_times": {"this_property": ["r²SCAN single point with electric field gradients (24 atoms, 480 k-points, spin-polarised): 91 s on 60 vCPUs (Intel Xeon).", "r²SCAN single point with electric field gradients on a coarser k-mesh as a check (24 atoms, 240 k-points, spin-polarised): 4.2 min on 16 vCPUs (Intel Xeon).", "r²SCAN single point (24 atoms, 240 k-points, spin-polarised): 3.7 min on 16 vCPUs (AMD EPYC).", "Together these used 3.6 vCPU-hours."]}}